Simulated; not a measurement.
{"formula": "BaV3O8", "space_group": "P2_1/m", "property": "surface energy and band edges", "of": {"face": "(1 0 -1)", "termination": "O, with V at 0.51 Å, O at 1.33 Å, 2 O at 1.86 Å and VO2 at 2.70 Å beneath it as cut"}, "method": {"name": "r²SCAN+U (U = 1 eV on V) on a slab, with HSE06 for the band edges that are marked so", "program": "dft", "known_error": "Magnets with a gap are untested, and on ten faces of other crystals ionisation energies were on average 0.8 eV too low in r²SCAN and 0.4 eV off in HSE06, and up to 1.7 and 1.1 too low. No slab in those tests had a U."}, "notes": ["The slab was started in the crystal's magnetic order, and no other was tried at the face.", "The band edges are the crystal's own, and leave out the face's states in the gap.", "The moments are sizes, for each element's outermost atoms, however deep those lie. Each is within a sphere whose radius is about 0.4 of its atom's shortest bond, so a change in that bond at the face changes the value by that alone.", "The cut isn't flat, but goes round some atoms.", "The cut breaks 7.8 Ba–O (2.97 Å) and 7.8 V–O (1.99 Å) bonds per nm², for the two new faces together.", "The slab is bare and stoichiometric. A learned potential (PET-OMat) chose its cut and starting positions, from which r²SCAN+U relaxed it, with its middle held. A reconstruction may have been missed.", "The remaining notes are on the crystal's structure and ground state.", "r²SCAN+U can choose the wrong magnetic order, or give one to a crystal that really has none.", "A U can give moments to a compound with one d electron that really has none, as it does the metal SrVO₃, and VO₂, whose ions really pair."], "caution": "Some of these results are doubtful; see the notes after them.", "structure": {"cell": {"a": 7.436, "b": 5.542, "c": 8.218, "beta": 107.2}, "sites": [["Ba", "2e", 0.2142, 0.25, 0.4021], ["V", "2e", 0.0715, 0.25, 0.8644], ["V", "2e", 0.5844, 0.25, 0.8175], ["V", "2e", 0.7055, 0.25, 0.2808], ["O", "2e", 0.1687, 0.25, 0.0697], ["O", "2e", 0.5668, 0.25, 0.0115], ["O", "2e", 0.819, 0.25, 0.813], ["O", "2e", 0.8271, 0.25, 0.4834], ["O", "4f", 0.1335, 0.5022, 0.7742], ["O", "4f", 0.4765, 0.003, 0.6995]], "relaxed_in": "r²SCAN+U (U = 1 eV on V)", "starting_structure": "a calculated one from the Materials Project", "slab": {"atoms": 144, "thickness_A": 18.8, "surface_cell": {"a": 5.54, "b": 18.62, "gamma": 90.0}}}, "values": {"surface_energy_J_per_m2": 0.51, "ionisation_energy_eV": 6.99, "electron_affinity_eV": 5.26, "ionisation_energy_hse06_eV": 8.16, "electron_affinity_hse06_eV": 5.11, "gap_at_face_eV": 0.95, "filled_surface_states_above_valence_top_eV": 0.78, "tensile_surface_stress_averaged_over_directions_N_per_m": -0.2, "outer_atoms_move_out_from_slab_middle_A": {"O": 0.66}, "moment_within_spheres_of_topmost_atoms_μB": {"V": 0.55}, "their_moment_within_spheres_in_the_crystal_μB": {"V": 0.68}}, "ground_state": {"method": "r²SCAN+U", "program": "dft", "energy_above_hull_meV_per_atom": 0, "magnetic_order": "antiferromagnetic"}, "notes_on_the_results": {"notes": ["Relaxing moves O atoms by up to 1.7 Å, so the values are of a face that has rearranged, and may no longer end as it was cut.", "In HSE06 the crystal and the slab may have their open shells in different states, so its band edges are less sure.", "In the slab's middle, the orbitals that have a U started from the crystal's own filling. Near its faces they went on from a thinner slab's, which had started from that too. The free atoms were slightly shaken. Some or all of the outer V ions ended in another filling than the crystal's. The outer ions' other fillings weren't searched, and one may lie lower."]}, "run_times": {"this_property": ["The learned potential PET-OMat, first guess at the structure, which DFT may not use (48 atoms): 13 s on 4 vCPUs (AMD EPYC).", "The learned potential PET-OMat, screening and relaxations of candidate slabs, 4 runs: from 3.2 min (at most 96 atoms, 1 face) to 16 min (at most 200 atoms, 8 faces) on 16 vCPUs, summing to 39 min.", "r²SCAN+U relaxation in a fixed cell, 9 runs (spin-polarised): from 7.5 min (48 atoms, 32 k-points, 7 steps) to 47 min (96 atoms, 6 k-points, cell with vacuum, 9 steps) on 16 vCPUs, summing to 3.4 h.", "r²SCAN+U relaxation in a fixed cell, 3 runs (144 atoms, spin-polarised, cell with vacuum): from 58 min (6 k-points, 6 steps) to 1.7 h (8 k-points, 6 steps) on 32 vCPUs, summing to 3.7 h.", "r²SCAN+U single point, 11 runs (spin-polarised): from 38 s (48 atoms, 24 k-points) to 12 min (96 atoms, 12 k-points, cell with vacuum) on 16 vCPUs, summing to 44 min.", "r²SCAN+U single point, 5 runs (spin-polarised, cell with vacuum): from 6.8 min (96 atoms, 8 k-points) to 28 min (144 atoms, 12 k-points) on 32 vCPUs, summing to 77 min.", "r²SCAN+U single point with band energies, 3 runs (144 atoms, spin-polarised, cell with vacuum): from 40 min (8 k-points, bands at 22 k-points) to 56 min (12 k-points, bands at 14 k-points) on 32 vCPUs, summing to 2.5 h.", "r²SCAN+U single point with band energies, 2 runs (12 k-points, spin-polarised): 28 s (48 atoms, bands at 1 k-point) and 37 min (96 atoms, bands at 29 k-points, cell with vacuum) on 16 vCPUs.", "HSE06 single point with band energies (48 atoms, 12 k-points, bands at 6 k-points, spin-polarised): 14 min on 32 vCPUs (AMD EPYC).", "HSE06 single point, 3 runs (96 atoms, 3 k-points, spin-polarised, cell with vacuum): 69 min to 1.9 h each on 32 vCPUs (AMD EPYC), summing to 4.3 h.", "HSE06 single point (48 atoms, 6 k-points, spin-polarised, cell with vacuum): 40 min on 16 vCPUs (AMD EPYC).", "Together these used 481 vCPU-hours.", "These runs were for 4 cuts of its faces together."]}}